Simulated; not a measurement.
{"formula": "ZrNi12", "space_group": "I4/mmm", "property": "magnetic ground state among collinear orders", "method": {"name": "r²SCAN", "program": "dft", "known_error": "On metals of V to Ni other than oxides and halides in our tests, it told rightly whether a magnet has a net moment or is an antiferromagnet in 82 of 96, made strong magnets' net moments 14% too large on average, and gave moments to 13 of 22 that have no magnetic order. Its competing phases and elements may have used any of our builds. Put on one zero, their energies agreed within 0.13 meV per atom in nine of ten, but about one magnetic run in fifty ended in another state."}, "notes": ["The moments are spins alone, and a site's is that within a sphere whose radius is about 0.4 of its atom's shortest bond.", "A label such as Ni1 counts that element's sites, in the structure's order.", "Moments that are too large can reverse the polarisation's sign, as they do in iron.", "In our tests r²SCAN made most magnetic metals' net moments too large, a few by over half. A weak moment can be several times too large, and even a large one may not be real."], "caution": "Some of these results are doubtful; see the notes after them.", "values": {"magnetic_order": "ferromagnetic", "kind_of_order_is_decided_in_this_method": true, "net_moment_μB_per_formula_unit": 6.02, "magnetisation_T": 0.47, "site_moments_μB": {"Zr": -0.14, "Ni1": 0.63, "Ni2": 0.57, "Ni3": 0.54}, "spin_polarisation_at_fermi_level_percent": -70, "list_of_orders": [{"order": "parallel spins", "energy_meV_per_magnetic_atom": 0}, {"order": "spins opposed in all of the Ni2–Ni2 pairs at 2.86 Å (0.6 μB on only 1/3 of the Ni)", "energy_meV_per_magnetic_atom": 34}, {"order": "spins opposed in none of the Ni1–Ni1 pairs at 2.31 Å, half of the Ni1–Ni2 pairs at 2.46 Å and all of the Ni2–Ni2 pairs at 2.86 Å (0.2 to 0.6 μB on only 2/3 of the Ni)", "energy_meV_per_magnetic_atom": 34}, {"order": "spins opposed in all of the Ni1–Ni1 pairs at 2.31 Å, half of the Ni1–Ni2 pairs at 2.46 Å, half of the Ni3–Ni3 pairs at 2.46 Å, 1/4 of the Ni2–Ni3 pairs at 2.56 Å and half of the Ni2–Ni2 pairs at 2.86 Å (0.2 μB on only 5/6 of the Ni)", "energy_meV_per_magnetic_atom": 40}]}, "structure": {"cell": {"a": 8.02, "c": 4.63}, "sites": [["Zr", "2a", 0, 0, 0], ["Ni", "8f", 0.25, 0.25, 0.25], ["Ni", "8i", 0.3523, 0, 0], ["Ni", "8j", 0.283, 0.5, 0]], "relaxed_in": "r²SCAN", "starting_structure": "a calculated one from the Alexandria database"}, "ground_state": {"method": "r²SCAN", "program": "dft", "energy_above_hull_meV_per_atom": 62}, "notes_on_the_results": {"notes": ["By their coarse meshes of k-points, the list's energies can be several meV off.", "The polarisation is averaged over about 0.1 eV, and is negative since it favours the minority spin.", "This is the lowest state found from 20 collinear starts. The list's distances and energies, per Ni, are from rougher runs with fewer k-points, on the structure relaxed from parallel spins. With the two compared states relaxed and with the full k-points, the best other state lies 35 meV per Ni higher. The list leaves out further states, from +35 up."]}}